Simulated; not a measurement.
{"formula": "Ta4MoCr", "space_group": "P4/mmm", "property": "electric field gradients and quadrupole couplings", "method": {"name": "r²SCAN", "program": "dft", "known_error": "In our tests on 74 crystals, none a known magnet or with a U, 83 quadrupole couplings lay typically 10% from the measured ones, but small ones can be far off, and in four salts with nearly degenerate d orbitals Fe's Mössbauer splittings were mostly 1.6 to 3 times too large."}, "notes": ["The gradients are for atoms at rest. Vzz is the tensor's principal value of largest size. A coupling is the size of eQVzz/h, for the isotope's tabulated quadrupole moment Q (Stone, IAEA, INDC(NDS)-0833, 2021). A site's number counts its element's sites in the structure's order.", "Spin–orbit coupling is left out, which can move the gradients at and beside Ta. In our tests it moved some heavy elements' by next to nothing, and Bi's in Bi₂Se₃ by over half.", "The gradients are those of the magnetic state, whose order, uneven filling of the orbitals or slight distortion can give a site a gradient or an asymmetry that the structure's symmetry forbids. Where it makes a site's atoms differ, the largest is given. An NQR line leaves out the hyperfine field of that order, which would split it.", "The remaining notes are on the crystal's structure and ground state.", "r²SCAN puts the magnetic metals Cr, Fe and Co too low in energy beside many of their compounds, so one that has been made can seem unstable, most of all where that element is among its competing phases.", "r²SCAN can give a metal moments that are too large, or that the real one lacks, and can choose the wrong order."], "caution": "Some of these results are doubtful; see the notes after them.", "values": {"sites": {"Ta1": {"Vzz_1e21_V_per_m2": 1.01, "asymmetry": 0.0, "isotope": "181Ta", "quadrupole_coupling_size_MHz": 77.3, "highest_NQR_line_MHz": 16.6}, "Ta2": {"Vzz_1e21_V_per_m2": 0.56, "asymmetry": 0.0, "isotope": "181Ta", "quadrupole_coupling_size_MHz": 42.9, "highest_NQR_line_MHz": 9.18}, "Mo": {"Vzz_1e21_V_per_m2": 1.5, "asymmetry": 0.0, "isotope": "95Mo", "quadrupole_coupling_size_MHz": 0.799, "highest_NQR_line_MHz": 0.24}, "Cr": {"Vzz_1e21_V_per_m2": 0.21, "asymmetry": 0.0, "Vzz_axis": "along c", "isotope": "53Cr", "quadrupole_coupling_size_MHz": 0.763, "highest_NQR_line_MHz": 0.382}}}, "structure": {"cell": {"a": 3.186, "c": 9.766}, "sites": [["Ta", "2g", 0, 0, 0.3472], ["Ta", "2h", 0.5, 0.5, 0.1624], ["Mo", "1a", 0, 0, 0], ["Cr", "1d", 0.5, 0.5, 0.5]], "relaxed_in": "r²SCAN", "starting_structure": "a calculated one from the Alexandria database"}, "ground_state": {"method": "r²SCAN", "program": "dft", "energy_above_hull_meV_per_atom": 44, "magnetic_order": "antiferromagnetic", "kind_of_order_is_decided_in_this_method": false}, "notes_on_the_results": {"notes": ["At Cr, a coarser mesh of k-points changes the gradient by 10%.", "By Löwdin's projections, Cr's d orbitals hold 5.26 electrons, and dxy + dx²−y² − (dxz + dyz)/2 − dz² is +0.02, with z along the axis of Vzz. These counts move charge from anions to cations, so they compare only between sites with like neighbours, and to about 0.03 electron. A positive imbalance makes Vzz more positive, but uneven p orbitals, which aren't counted, often outweigh it.", "At Ta1, Ta2 and Mo, a coarser mesh of k-points may change the gradient by up to a quarter, or by 0.04 × 10²¹ V/m² where it is small.", "The remaining notes are on the crystal's structure and ground state.", "The magnetic order is undecided, since the lowest states are too close to rank with confidence."]}, "run_times": {"this_property": ["r²SCAN single point with electric field gradients, 2 runs (12 atoms, spin-polarised): 22 s (484 k-points) and 41 s (968 k-points) on 16 vCPUs (AMD EPYC).", "r²SCAN single point (12 atoms, 484 k-points, spin-polarised): 26 s on 16 vCPUs (AMD EPYC).", "Together these used 24 vCPU-minutes."]}}